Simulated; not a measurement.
{"formula": "BaSnP2Se8", "space_group": "P-3", "property": "effective masses", "method": {"name": "r²SCAN+rVV10 without spin–orbit coupling or phonons, as the bare bands' conductivity masses, averaged over each edge's carriers at 300 K", "program": "The DFT code and BoltzTraP2 26.3.1"}, "notes": ["A carrier's mass is the harmonic mean over directions.", "The distance to the next band is the least at one k-point, among the states within 0.1 eV of the edge.", "Coordinates of k are in the reciprocal axes of the conventional cell."], "caution": "Some of these results are doubtful; see the notes after them.", "values": {"electron_mass_mₑ": 0.17, "electron_masses_by_direction_mₑ": {"in the ab plane": 0.16, "along c": 0.21}, "electron_density_of_states_mass_mₑ": 0.16, "effective_density_of_conduction_states_at_300_K_per_cm3": 1.6e+18, "conduction_bottom_at": "Γ", "distance_to_the_next_conduction_band_eV": 1.86, "hole_mass_mₑ": 1.2, "hole_masses_by_direction_mₑ": {"in the ab plane": 0.99, "along c": 1.9}, "hole_density_of_states_mass_mₑ": 1.7, "effective_density_of_valence_states_at_300_K_per_cm3": 5.7e+19, "valence_top_at": "near k = (0.67, −0.33, 0.4)", "distance_to_the_next_valence_band_eV": 0.33}, "structure": {"cell": {"a": 6.276, "c": 9.276}, "sites": [["Ba", "1a", 0, 0, 0], ["Sn", "1b", 0, 0, 0.5], ["P", "2d", "1/3", "2/3", 0.252], ["Se", "2d", "1/3", "2/3", 0.0204], ["Se", "6g", 0.0174, 0.3478, 0.6835]], "relaxed_in": "r²SCAN+rVV10", "starting_structure": "a calculated one from the Alexandria database"}, "ground_state": {"method": "r²SCAN+rVV10", "program": "dft", "energy_above_hull_meV_per_atom": 84, "magnetic_order": "none"}, "notes_on_the_results": {"notes": ["The gap of these bands, 0.27 eV, is well under HSE06's with spin–orbit coupling, 0.64, so a light band's mass is probably too light.", "The remaining notes are on the crystal's structure and ground state.", "In r²SCAN+rVV10, a gap as narrow as this crystal's is often half the real one, or less."], "on_the_method": {"known_error": "These bands' gap is far from HSE06's, which our tests don't cover, and a light band's mass can then be off by a factor of two or more."}}, "run_times": {"this_property": ["r²SCAN+rVV10 single point with band energies, 6 runs (12 atoms, 81 k-points): from 9 s (bands at 38 k-points) to 26 s (bands at 260 k-points) on 16 vCPUs (AMD EPYC), summing to 1.9 min.", "BoltzTraP2, band interpolation and Boltzmann transport (12 atoms, 7 bands, 583 irreducible k-points): 18 s on 4 vCPUs (AMD EPYC).", "Together these used 31 vCPU-minutes."]}}